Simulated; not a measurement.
{"formula": "CaNb2O6", "space_group": "C2/m", "property": "Seebeck coefficient against doping and temperature", "of": {"carriers": "holes"}, "method": {"name": "Boltzmann equation at a constant relaxation time, on HSE06's bands with spin–orbit coupling, as our own script fitted them to its levels and r²SCAN's", "program": "The DFT code and BoltzTraP2 26.3.1", "known_error": "In our only tests with gaps over 1 eV in r²SCAN, on three oxides and TiCoSb, whose gaps reach 2.2 eV, it fell short of all 14 measured coefficients, typically by a third."}, "notes": ["BoltzTraP2 interpolated the bands from 272 k-points that symmetry leaves distinct, and misses further points near the edges by about 1 meV.", "Each mass is that of one parabolic band with as many holes and the same conductivity or Seebeck coefficient.", "The values without an axis are for grains of all orientations side by side. In so low a symmetry the axes are the conductivity's principal ones, which are found anew at each doping and temperature.", "While one sign of carrier conducts, the coefficient depends on how the relaxation time changes with energy, and not on its length. The second set of values has scattering in proportion to the density of states, which in doped crystals missed measurements by more, nearly always falling short, and sometimes had the wrong sign.", "Doping only moves the Fermi level in the static crystal's bands, which is crude at 10²¹ per cm³. Phonon drag and polarons are left out, and whether the crystal can be so doped or so heated isn't calculated.", "The remaining notes are on the crystal's structure and ground state.", "In a wide-gap oxide of Ti, V, Nb, Ta, Mo or W, the gap in r²SCAN is typically 0 to 15% below the measured edge of absorption, by our tests."], "caution": "Some of these results are doubtful; see the notes after them.", "structure": {"cell": {"a": 9.99, "b": 3.816, "c": 7.229, "beta": 115.86}, "sites": [["Ca", "2a", 0, 0, 0], ["Nb", "4i", 0.1799, 0, 0.6305], ["O", "4i", 0.0182, 0, 0.6888], ["O", "4i", 0.2994, 0, 0.432], ["O", "4i", 0.3377, 0, 0.8804]], "relaxed_in": "r²SCAN", "starting_structure": "a calculated one from the Alexandria database"}, "values": {"net_doping_per_cm3": [1e+18, 1e+19, 1e+20, 1e+21], "seebeck_coefficient_microvolt_per_K": {"300 K": [641, 443, 251, 105], "600 K": [773, 575, 379, 202], "900 K": [846, 648, 450, 260]}, "seebeck_coefficient_with_scattering_by_density_of_states_microvolt_per_K": {"300 K": [582, 384, 191, 20], "600 K": [683, 485, 288, 101], "900 K": [753, 554, 357, 165]}, "seebeck_coefficient_by_axis_microvolt_per_K": {"best conducting": {"300 K": [636, 439, 245, 92], "600 K": [758, 560, 364, 186], "900 K": [832, 633, 436, 246]}, "second": {"300 K": [644, 446, 254, 110], "600 K": [776, 578, 381, 201], "900 K": [838, 639, 441, 249]}, "third": {"300 K": [694, 497, 312, 210], "600 K": [882, 684, 487, 300], "900 K": [941, 743, 545, 348]}}, "conductivity_over_relaxation_time_1e18_per_ohm_m_s": {"300 K": [0.015, 0.15, 1.5, 11], "600 K": [0.0088, 0.088, 0.86, 7.3], "900 K": [0.0059, 0.059, 0.58, 5.3]}, "conductivity_over_relaxation_time_by_axis_1e18_per_ohm_m_s": {"best conducting": {"300 K": [0.029, 0.28, 2.7, 19], "600 K": [0.015, 0.15, 1.5, 12], "900 K": [0.0093, 0.093, 0.92, 8.3]}, "second": {"300 K": [0.016, 0.16, 1.6, 12], "600 K": [0.0096, 0.096, 0.94, 8.0], "900 K": [0.0063, 0.063, 0.62, 5.7]}, "third": {"300 K": [0.0015, 0.015, 0.15, 1.7], "600 K": [0.0019, 0.019, 0.19, 1.9], "900 K": [0.002, 0.02, 0.2, 2.0]}}, "fermi_level_below_the_valence_band_top_eV": {"300 K": [-0.13, -0.07, -0.01, 0.08], "600 K": [-0.34, -0.22, -0.1, 0.03], "900 K": [-0.59, -0.41, -0.23, -0.04]}, "conductivity_mass_in_electron_masses": {"300 K": [1.8, 1.8, 1.9, 2.6], "600 K": [3.2, 3.2, 3.3, 3.9], "900 K": [4.8, 4.8, 4.9, 5.3]}, "seebeck_mass_in_electron_masses": {"300 K": [3.1, 3.1, 3.2, 3.8], "600 K": [4.4, 4.4, 4.4, 4.9], "900 K": [5.1, 5.1, 5.1, 5.3]}, "highest_power_factor_over_relaxation_time_1e10_W_per_m_K2_s": {"300 K": 12, "600 K": 30, "900 K": 36}, "doping_at_that_power_factor_per_cm3": {"300 K": 5e+20, "600 K": 1e+21, "900 K": 1e+21}, "seebeck_coefficient_at_that_power_factor_microvolt_per_K": {"300 K": 135, "600 K": 202, "900 K": 260}, "gap_of_these_bands_eV": 5.27}, "ground_state": {"method": "r²SCAN", "program": "dft", "energy_above_hull_meV_per_atom": 16, "magnetic_order": "none"}, "notes_on_the_results": {"notes": ["The bands are r²SCAN's, corrected by a fit to HSE06's own levels at 56 k-points. Near the edges the fit misses a point that is left out of it by about 3 meV, on average.", "The bands have a gap of 5.27 eV, against a gap of 4.18 eV in r²SCAN with spin–orbit coupling.", "Within 0.3 eV of their top, the valence bands have maxima at the zone-boundary point k = (1, 0, 0) (one valley) and at a point near k = (0.85, 0.33, 0.08) (2 valleys, 0.16 eV lower). Here k is in the reciprocal axes of the conventional cell. Valleys with a barrier of under 15 meV between them count as one.", "The highest power factor is sought among the dopings of 10¹⁷ to 10²¹ per cm³ that give the coefficient the carriers' own sign, and leave the Fermi level within 0.5 eV of the gap. At 600 and 900 K it is still rising at one of those limits.", "The remaining notes are on the crystal's structure and ground state.", "The crystal lies 16 meV per atom above another structure of this formula, a measured one (COD 9000191) in space group Pbcn."]}, "run_times": {"this_property": ["r²SCAN+SOC single point with band energies, 5 runs (9 atoms, 72 k-points): from 7 s (bands at 18 k-points) to 22 s (bands at 166 k-points) on 16 vCPUs (AMD EPYC), summing to 61 s.", "Gaussian-process model of a hybrid's correction to the bands, 3 runs: 1 to 2 s each on 4 vCPUs (Intel Xeon), summing to 4 s.", "HSE06+SOC single point with band energies, 2 runs (9 atoms, 50 k-points, light settings): 39 s (bands at 21 k-points) and 43 s (bands at 17 k-points) on 16 vCPUs (AMD EPYC).", "BoltzTraP2, band interpolation and Boltzmann transport (9 atoms, 12 bands, 272 irreducible k-points): 10 s on 4 vCPUs (Intel Xeon).", "BoltzTraP2, band interpolation and search for valleys (9 atoms, 12 bands, 272 irreducible k-points): 5 s on 4 vCPUs (Intel Xeon).", "Together these used 39 vCPU-minutes."]}}